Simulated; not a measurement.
{"formula": "Cu2HgSnS4", "space_group": "I-42m", "property": "core-level binding energy in X-ray photoemission", "of": {"line": "Hg 4f7/2"}, "method": {"name": "HSE06 without the valence electrons' spin–orbit coupling, with a core electron taken out of one atom in a supercell of 64 atoms, and the valence electrons relaxed (ΔSCF)", "program": "dft", "known_error": "In our tests without moments, this calculation in HSE06 put 15 measured lines of elements past Ti too low by 0.4 to 2.8 eV, so only differences between one element's crystals should be set against measurements."}, "notes": ["Counted from the valence band's top, an energy tells as much of that top as of the atom's charge, and a spectrum that is counted from the Fermi level would lie higher.", "The energies are the calculation's own, with no measured line to set their scale. In the supercell, the DFT code's search for a lower state of the electrons was off. Satellites, vibrations and surfaces are left out.", "The remaining notes are on the crystal's structure and ground state.", "r²SCAN puts Cu's and Ag's filled d levels too high, so such a compound's gap is typically 0.6 to 1.1 eV too narrow, and can close."], "caution": "Some of these results are doubtful; see the notes after them.", "structure": {"cell": {"a": 5.587, "c": 10.931}, "sites": [["Cu", "4d", 0, 0.5, 0.25], ["Hg", "2a", 0, 0, 0], ["Sn", "2b", 0, 0, 0.5], ["S", "8i", 0.2399, 0.2399, 0.3588]], "relaxed_in": "r²SCAN", "starting_structure": "a calculated one from the Materials Project"}, "values": {"binding_energy_from_the_valence_band_top_eV": null, "counted_from": "the valence band's top"}, "ground_state": {"method": "r²SCAN", "program": "dft", "energy_above_hull_meV_per_atom": 6, "magnetic_order": "none"}, "notes_on_the_results": {"notes": ["The hole leaves the supercell charged, and the permittivity with which that is corrected for couldn't be calculated. So the energies are too low, by up to about 1.5 eV in a supercell of the usual size, and aren't counted as this crystal's values. The range over the sites needs no such correction.", "These are the figures that aren't counted. Hg 98.50 eV.", "In HSE06 it has a gap of 0.7 eV on this calculation's k-points, where its ground state's own bands leave none. The zero is that of those few points."]}, "run_times": {"this_property": ["HSE06 single point (8 atoms, 128 k-points): 50 s on 16 vCPUs (AMD EPYC).", "HSE06 ΔSCF core-level binding energy from a ground state and a spin-polarised core-hole run (64 atoms, 9 k-points): 29 min on 32 vCPUs (AMD EPYC).", "r²SCAN single point, 2 runs (8 atoms): 3 s (72 k-points) and 5 s (128 k-points) on 4 vCPUs (AMD EPYC).", "r²SCAN ΔSCF core-level binding energy from a ground state and a spin-polarised core-hole run (64 atoms, 16 k-points): 6.8 min on 16 vCPUs (Intel Xeon).", "Together these used 18 vCPU-hours."]}}